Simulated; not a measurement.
{"formula": "LuSeCl", "space_group": "Pmmn", "property": "one free layer's structure and bands, and the energy to peel it off the crystal", "method": {"name": "r²SCAN+rVV10, with HSE06 for the gap that is marked so", "program": "dft", "known_error": "In our tests its exfoliation energies lay within the wide scatter of measurements for three crystals and 35% under the one measurement for a fourth, the gaps of 11 monolayers were on average a fifth narrower than tunnelling spectra give on a substrate (which itself narrows them), and the ionisation energies of three dichalcogenides were within 0.15 eV of the usual values on a substrate, so that with the narrow gaps their affinities came out 0.4 to 0.6 eV too large, while wide-gap BN's ionisation energy was 1.5 eV too small. Those tests were all without HSE06."}, "notes": ["X lies along the layer's a, and Y along its b.", "The layer's values leave out spin–orbit coupling.", "The shortest contact between the crystal's layers is Se–Cl.", "The layer was relaxed with about 14 Å of vacuum between its images, keeping its symmetry, and wasn't tested for distortions or unstable vibrations. Its cell is converged to about 0.3% by its stress, with any steps made between relaxations in fixed cells.", "The space group and the ground state are the bulk crystal's, as are the sizes of the errors in the later notes, though their warnings about the method hold for the layer too.", "The remaining notes are on the crystal's structure and ground state.", "The gap in r²SCAN+rVV10 is typically 20 to 30% too narrow, by our tests."], "caution": "Some of these results are doubtful; see the notes after them.", "values": {"exfoliation_energy_meV_per_Å2": 14.1, "exfoliation_energy_meV_per_atom": 51, "layer_band_gap_eV": 2.66, "layer_gap_is_direct": false, "layer_least_direct_gap_eV": 2.77, "layer_valence_top_at": "Γ", "layer_conduction_bottom_at": "a point 0.9 of the way from Γ to X", "layer_band_gap_hse06_eV": 3.19, "layer_ionisation_energy_eV": 6.39, "layer_electron_affinity_eV": 3.73, "layer_magnetic_order": "none", "layer_thickness_between_outermost_nuclei_Å": 5.66, "layer_strain_when_freed_percent": {"least": -0.1, "greatest": 0.2}, "layer_spacing_in_the_crystal_Å": 7.5, "shortest_contact_between_layers_Å": 3.79}, "structure": {"free_layer": {"layer_group_in_its_standard_setting": "pmmn", "cell": {"a": 3.909, "b": 5.517, "gamma": 90.0}, "columns": ["element", "x", "y", "height_Å"], "atoms": [["Lu", 0.75, 0.75, -1.12], ["Lu", 0.25, 0.25, 1.12], ["Se", 0.75, 0.25, -0.892], ["Se", 0.25, 0.75, 0.892], ["Cl", 0.25, 0.75, -2.831], ["Cl", 0.75, 0.25, 2.831]], "relaxed_in": "r²SCAN+rVV10"}, "bulk_crystal": {"origin_choice": 2, "cell": {"a": 3.914, "b": 5.509, "c": 7.504}, "sites": [["Lu", "2a", 0.25, 0.25, 0.1505], ["Se", "2b", 0.25, 0.75, 0.1169], ["Cl", "2b", 0.25, 0.75, 0.6215]], "relaxed_in": "r²SCAN+rVV10", "starting_structure": "a calculated one, made by putting other elements into a structure from the Materials Project or the Crystallography Open Database and relaxing it with the learned potential PET-OMat"}}, "ground_state": {"method": "r²SCAN+rVV10", "program": "dft", "energy_above_hull_meV_per_atom": 7, "magnetic_order": "none"}, "notes_on_the_results": {"notes": ["Where the edges lie is less sure than the gap, since other valleys may come close.", "In HSE06, by the DFT code, at the same positions and without spin–orbit coupling, the layer's gap is 3.19 eV, indirect by 0.14 eV. The crystal's gap in HSE06 is 3.06 eV."]}, "run_times": {"this_property": ["r²SCAN+rVV10 single point, 5 runs (6 atoms): from 8 s to 16 s (both of those: 96 k-points) on 4 vCPUs (Intel Xeon), summing to 60 s.", "r²SCAN+rVV10 relaxation in a fixed cell, 4 runs (6 atoms, 24 k-points, cell with vacuum): from 14 s to 16 s (both of those: 4 steps) on 4 vCPUs (Intel Xeon), summing to 61 s.", "r²SCAN+rVV10 single point with band energies, 3 runs (6 atoms, 24 k-points, cell with vacuum): from 17 s (bands at 8 k-points) to 20 s (bands at 50 k-points) on 4 vCPUs (Intel Xeon), summing to 55 s.", "HSE06 single point with band energies, 2 runs (6 atoms): 22 s (64 k-points, bands at 1 k-point) and 28 s (24 k-points, bands at 2 k-points, cell with vacuum) on 16 vCPUs (Intel Xeon).", "Together these used 25 vCPU-minutes."]}}